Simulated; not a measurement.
{"formula": "K3TlPu2Se6", "space_group": "C2/m", "property": "magnetic ordering temperature, exchange couplings and magnons", "method": {"name": "r²SCAN+rVV10 fit to collinear orders' energies, with a classical Monte Carlo", "program": "The DFT code and UppASD 6.0.2", "known_error": "Our tests had too few crystals with such spins to give its error."}, "notes": ["These values belong to the calculated collinear order, which may well not be the real one, and another order would have others.", "The couplings are from the energies of collinear orders, with the relaxed crystal held. 16 runs were made, in cells of up to 24 atoms. The k-meshes have 30 to 60 points.", "The Curie–Weiss temperature is much rougher than an ordering temperature, and can have the wrong sign where couplings compete.", "With the same couplings, quantum spins S would have mean-field and Curie–Weiss temperatures (S + 1)/S times as large as these classical ones.", "The remaining notes are on the crystal's structure and ground state.", "A partly filled 5f shell has several states in r²SCAN, and a calculation can end in one that is up to 0.1 eV per atom above the lowest, with another gap and another ranking of the magnetic orders.", "r²SCAN puts the filled 5f levels of plutonium too high and the empty ones too low, so the real gap may be much wider than r²SCAN's.", "r²SCAN+rVV10 can choose the wrong magnetic order, or give one to a crystal that really has none."], "caution": "Some of these results are doubtful; see the notes after them.", "structure": {"cell": {"a": 7.517, "b": 13.072, "c": 7.836, "beta": 108.92}, "sites": [["K", "2a", 0, 0, 0], ["K", "4g", 0, 0.348, 0], ["Tl", "2d", 0, 0.5, 0.5], ["Pu", "4h", 0, 0.1687, 0.5], ["Se", "4i", 0.2007, 0, 0.7051], ["Se", "8j", 0.243, 0.1848, 0.2874]], "relaxed_in": "r²SCAN+rVV10", "starting_structure": "a calculated one from the Alexandria database"}, "values": {"curie_temperature_K": null}, "ground_state": {"method": "r²SCAN+rVV10", "program": "dft", "energy_above_hull_meV_per_atom": 28, "magnetic_order": "ferromagnetic", "kind_of_order_is_decided_in_this_method": false}, "notes_on_the_results": {"notes": ["The fit is too poor for any of the figures below to be given as a value. Such a misfit comes from couplings of more than two spins, from orbitals that are filled differently in different orders, or from longer couplings than could be fitted.", "They are fitted to E = −Σ J e·e over pairs of unit vectors, so a positive J favours parallel spins. There are 7 couplings, out to 8.7 Å, which take in those of longer bonds. Of the couplings, 5 are too small to tell from none, and taken as none. The fit misses the energies by 11 meV per spin, where those energies span 97 meV per spin. The spins are Pu 4.0 μB, by the orders' net moments. Spin–orbit coupling is left out, and the functional describes the f moments of Pu badly, so what follows may be far from the truth.", "The chief couplings in meV, each with the first atom's number of such neighbours: Pu–Pu +22.4 (2 at 4.32 Å), +21.4 (1 at 4.41 Å).", "All of one atom's couplings add up to: Pu +66.2 meV.", "In the model this order is stable against every small turn, so no spiral, canting or other order lies lower.", "In a classical Monte Carlo (UppASD) it orders at 91 K, against 256 K in mean field. In one direction its order has next to no stiffness, since its layers or chains are hardly coupled or since couplings cancel, and a lone layer or chain of such spins never quite orders. So the Monte Carlo's figure is only an estimate: the temperature at which the order spreads across the finite sample that was simulated, or across one of its layers. Whether and where the real crystal orders would depend on its anisotropy and on quantum fluctuations, which are left out. The Curie–Weiss temperature is +256 K for these classical spins.", "Magnons, by UppASD's linear spin-wave theory without anisotropy: their band is 66 meV wide, and some spins twist almost freely, at least in one direction, so no stiffness is given for the long waves.", "The remaining notes are on the crystal's structure and ground state.", "The ground state's moments on plutonium are the spins alone, without the orbital moments that spin–orbit coupling brings. The real moments on plutonium, and their order, may be quite different, or they may vanish.", "The magnetic order is undecided, since the lowest states are too close to rank with confidence."]}, "run_times": {"this_property": ["r²SCAN+rVV10 single point, 16 runs (spin-polarised): from 41 s (24 atoms, 30 k-points) to 35 min (24 atoms, 32 k-points) on 16 vCPUs, summing to 2.0 h.", "UppASD, classical Heisenberg Monte Carlo temperature scan with the model's ground state and spin waves (2 spins and 3 couplings per cell, supercells of some thousands of spins): 19 s on 16 vCPUs (Intel Xeon).", "Together these used 33 vCPU-hours."]}}